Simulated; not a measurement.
{"formula": "Ni7AlAs2", "space_group": "I4/mmm", "property": "Bader charges", "method": {"name": "r²SCAN, with Bader's analysis of the density", "program": "our DFT code", "known_error": "In our tests on over 100 crystals, our DFT code's and VASP's mean charges of an element differed by 0.01 e in the median, and by about 0.3 e at most, in perchlorates, where our DFT code's match a calculation with all the electrons."}, "notes": ["Sites are numbered by element in the order of the structure's list, and are given only where an element's atoms differ by 0.05 e or more.", "A Bader charge is not an oxidation state: in a salt it's usually smaller, and in an alloy it also counts how the atoms share the space.", "Our own script averages the atoms' charges, and gives any maximum of the density on a bond between two like atoms of a non-metal or metalloid to those atoms.", "Electrons between the atoms, as in an electride, count as an atom's unless the density has a maximum there."], "values": {"mean_charges_e": {"Ni": -0.22, "Al": 2.01, "As": -0.24}, "charges_of_unlike_sites_e": {"Ni1": -0.5, "Ni2": 0.14, "Ni3": -0.33}, "mean_basin_volumes_Å3": {"Ni": 12.4, "Al": 5.2, "As": 15.3}}, "structure": {"cell": {"a": 3.622, "c": 18.718}, "sites": [["Ni", "2a", 0, 0, 0], ["Ni", "4d", 0, 0.5, 0.25], ["Ni", "8g", 0, 0.5, 0.0917], ["Al", "2b", 0, 0, 0.5], ["As", "4e", 0, 0, 0.1696]], "relaxed_in": "r²SCAN", "starting_structure": "a calculated one from the Alexandria database"}, "ground_state": {"method": "r²SCAN", "program": "our DFT code", "energy_above_hull_meV_per_atom": 24, "magnetic_order": "none"}, "run_times": {"this_property": ["Our DFT code, r²SCAN single point with Bader charges (10 atoms, 800 k-points): 35 s on 4 vCPUs (AMD EPYC)."]}}